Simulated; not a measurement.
{"material": "amorphous Si₈₀Sc₂₀ oxynitride with 22% N", "family": "silicate, aluminate and oxynitride glasses", "design": {"Al": 0, "Mg": 0, "Sr": 0, "La": 0, "Y": 0, "Sc": 20, "Ta": 0, "Ti": 0, "nitrogen": 22}, "nominal_atomic_percent": {"Si": 29.5, "Sc": 7.38, "O": 49.24, "N": 13.89}, "method": "A learned potential (a NEP fitted to r²SCAN) cooled 16 melts of about 400 atoms from 4106 K at 7 K/ps in LAMMPS. Anions were kept from pairing in the melts, and any percentage of N in the name is of the anions. The densities and neighbours are the potential's, at 300 K, over the 16 that stayed amorphous. The mean coordination counts the anions around a cation, which lie within 2.75 Å of Sc and 2.1 Å of Si, or 0.1 Å more for nitrogen. The neighbours are counted in the same way. The rest are means over small cells, which the potential quenched faster. r²SCAN in the DFT code relaxed the atoms without spin, in a cell whose volume the potential had set, and HSE06 was run on the result. A gap lies between a cell's highest filled and lowest empty levels at Γ, so tail and defect states count. The formation energy is from the elements' crystals and O₂ and N₂ molecules, with no correction. The quench is many orders of magnitude faster than any real melt's, and the glass has no hydrogen or pores, so a deposited film may be denser or lighter. This composition may crystallise, unmix or lose nitrogen when it is really melted.", "check_against_measurements": {"summary": "This method's density was compared with 56 measurements on bulk silicate, aluminate and oxynitride glasses, of which 23 were new after the potential's last refit. It was 4% low on average and 11% low at worst, in the only glass with Ta, and a change between two glasses was off by 3.7% (root mean square). Only one glass had Ti, and every one with nitrogen also had Mg, Sr, Sc, Y or La. The number density is the same quantity over the known mean mass, so it has the same errors. No deposited film was compared, and nor was any gap, formation energy or coordination number.", "properties": {"density": {"bar": "met", "least_change_taken_as_resolved": "8%"}, "number density": {"bar": "met", "least_change_taken_as_resolved": "8%"}}}, "density_g_per_cm3": {"mean": 2.665, "standard_error": 0.008}, "atoms_per_nm3": {"mean": 74.905, "standard_error": 0.235}, "mean_coordination": {"mean": 4.273, "standard_error": 0.007}, "formation_energy_ev_per_atom": {"mean": -2.558, "standard_error": 0.015}, "r2scan_gap_ev": {"mean": 3.312, "standard_error": 0.226}, "hse06_gap_ev": {"mean": 4.467, "standard_error": 0.204}, "each_glass_density_g_per_cm3": [2.638, 2.679, 2.714, 2.619, 2.674, 2.618, 2.664, 2.683, 2.705, 2.619, 2.658, 2.687, 2.66, 2.7, 2.618, 2.702], "neighbours": {"Sc": {"O": {"number": 4.364, "distance_angstrom": 2.161}, "N": {"number": 0.977, "distance_angstrom": 2.226}}, "Si": {"O": {"number": 2.79, "distance_angstrom": 1.639}, "N": {"number": 1.216, "distance_angstrom": 1.728}}}, "small_cells": {"asked": 6, "relaxed": 6, "with_hse06": 6, "whose_relaxation_ended_early": 0, "with_crystalline_order": 0}, "run_times": ["a learned potential's quench at 7 K/ps in LAMMPS, 4 melts to a run, 4 runs (399 to 401 atoms): 3,797 to 4,930 s each on 4 vCPUs (AMD EPYC).", "a learned potential's quench of 6 small cells in LAMMPS (84 atoms): 305 s on 4 vCPUs (AMD EPYC).", "r²SCAN relaxation, 6 runs (76 to 84 atoms): 24 to 64 s each on 16 vCPUs (AMD EPYC, Intel Xeon).", "r²SCAN single point, 6 runs (76 to 84 atoms): 6 to 14 s each on 16 vCPUs (AMD EPYC, Intel Xeon).", "HSE06 single point, 6 runs (76 to 84 atoms): 14 to 35 s each on 16 vCPUs (AMD EPYC, Intel Xeon)."]}